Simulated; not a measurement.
{"formula": "BaSnO3", "space_group": "Pm-3m", "property": "the band gap as a Kohn–Sham gap plus an explicit derivative discontinuity", "method": {"name": "the GLLB-SC potential, starting from the crystal as relaxed in r²SCAN", "program": "GPAW 26.7.0", "run_in": "GLLB-SC", "in_general": "Kuisma and colleagues' potential (2010) models exact exchange, and jumps when an electron is added. It runs self-consistently on the ground state's structure, in any antiferromagnetic order, without spin–orbit coupling. Against measured gaps (Tran and Blaha's list, 2017), at measured cells, ours err by 0.35 eV without bias for 29 common s–p semiconductors. They average 0.8 eV too high for 19 wide-gap insulators, and 0.9 too low for four copper(I) compounds. GPAW gives the levels and the discontinuity, and our own scripts find the band edges. Any check in JDFTx uses pseudopotentials from an atomic solver of our own, since it can't read GPAW's files."}, "structure": {"cell": {"a": 4.131}, "sites": [["Ba", "1a", 0, 0, 0], ["Sn", "1b", 0.5, 0.5, 0.5], ["O", "3c", 0, 0.5, 0.5]], "relaxed_in": "r²SCAN", "starting_structure": "a measured one from the Crystallography Open Database"}, "values": {"band_gap_in_GLLB-SC_in_eV": 2.93, "excess_of_the_least_direct_gap_over_the_band_gap_in_GLLB-SC_in_eV": 0.32}, "notes_on_the_results": {"notes": ["Band gap in GLLB-SC, by GPAW, on the structure that r²SCAN gave: 2.93 eV, indirect, from R to Γ. The least direct gap is 3.25 eV, at Γ.", "The Kohn–Sham levels lie 2.15 eV apart, and the derivative discontinuity raises the empty ones by 0.78 eV.", "Band gap in r²SCAN itself, by our DFT code in the ground state: 1.56 eV, indirect, from R to Γ."]}, "run_times": {"this_calculation": ["GPAW, GLLB-SC ground state and band-edge search (5 atoms, 128 k-points): 22 s on 16 vCPUs (Intel Xeon)."]}}